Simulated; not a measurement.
{"formula": "Ca2Fe2Si2C", "space_group": "C2/m", "property": "band gap", "method": {"name": "HSE06, without phonons or spin–orbit coupling", "program": "our DFT code", "known_error": "In our tests HSE06 closed several narrow gaps, of up to 0.3 eV, and an optical one of 0.75 eV. A zero can also be false where the real crystal has a lower symmetry."}, "notes": ["The remaining notes are on the crystal's structure and ground state.", "r²SCAN puts the magnetic metals Cr, Fe and Co too low in energy beside many of their compounds, so one that has been made can seem unstable, most of all where that element is among its competing phases.", "r²SCAN can give a metal moments that are too large, or that the real one lacks, and can choose the wrong order."], "caution": "Some of these results are doubtful; see the notes after them.", "structure": {"cell": {"a": 10.678, "b": 3.975, "c": 6.981, "beta": 130.8}, "sites": [["Ca", "4i", 0.4351, 0, 0.7029], ["Fe", "4i", 0.1976, 0, 0.0886], ["Si", "4i", 0.1631, 0, 0.7273], ["C", "2a", 0, 0, 0]], "relaxed_in": "r²SCAN", "starting_structure": "a calculated one, made by putting other elements into a structure from the Materials Project or the Crystallography Open Database and relaxing it with the learned potential PET-OMat"}, "values": {"band_gap_eV": 0.0}, "ground_state": {"method": "r²SCAN", "program": "our DFT code", "energy_above_hull_meV_per_atom": 65, "band_gap_eV": 0.0, "magnetic_order": "antiferromagnetic"}, "repeats": [{"of": "relaxation and ground state", "report": ["VASP relaxed Ca₂Fe₂Si₂C again in r²SCAN, from our DFT code's structure but with its own starting spins, with VASP's own PAW files and energies of the elements. Our DFT code's values are in brackets.", "It has space group C2/m, with a = 10.741 Å (10.678 Å), b = 3.991 Å (3.975 Å), c = 7.000 Å (6.981 Å), β = 131.25° (130.80°), and no atom shifted by more than 0.077 Å within the cell.", "Formation energy: −0.318 eV per atom (−0.317).", "Volume: 16.11 Å³ per atom (16.02).", "Gap in HSE06: 0.08 eV (0.00).", "Gap in r²SCAN: 0.00 eV (0.00).", "Net moment: 0.00 μB per formula unit (0.00).", "Largest site moment: 1.56 μB (1.13).", "Magnetism: antiferromagnetic, with no net moment. Spins are opposed in all of the Fe–Fe pairs at 2.93 Å and in all at 3.56 Å. The spins form alternating (1 0 −1) layers, 1.5 to 2.0 Å apart. The moments within atomic spheres, whose radii are about 0.4 of each atom's shortest bond and so grow with it, are Fe ±1.56 μB.", "This is the lowest state found from 25 collinear starts. On one structure close to the final one, rougher runs with fewer k-points give the states these energies in meV per Fe, by the share of Fe–Fe pairs that are opposed: this order (all at 2.93 Å, all at 3.56 Å and all at 5.10 Å), −83; all at 2.93 Å, none at 3.56 Å and all at 5.10 Å (1.0 μB on Fe), −25; none at 2.93 Å, all at 3.56 Å and all at 5.10 Å (1.0 μB on Fe), −18.8; all at 2.93 Å, none at 3.56 Å and none at 5.10 Å (0.9 μB on Fe), −11.5; no moments, 0. With each relaxed and with the full k-points, this state lies 18.8 meV per Fe below the state without moments. The list leaves out further states, from +0.2 up."], "run_times": {"this_calculation": ["The learned potential PET-OMat, finite-difference Hessian to precondition DFT's relaxation, 8 runs: from 8 s to 13 s (both of those: 7 atoms) on 4 vCPUs, summing to 84 s."]}}], "notes_on_the_results": {"notes": ["The moments change markedly in HSE06: one on Fe is 2.22 μB, against 1.13 μB in r²SCAN."]}, "run_times": {"this_property": ["Our DFT code, HSE06 single point with band energies (7 atoms, 144 k-points, bands at 8 k-points, spin-polarised): 13 min on 16 vCPUs (AMD EPYC).", "Our DFT code, HSE06 single point (7 atoms, 144 k-points, spin-polarised): 3.6 min on 16 vCPUs (AMD EPYC).", "Together these used 4.6 vCPU-hours."]}}